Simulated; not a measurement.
{"material": "amorphous Ge₄₂Si₁₄Te₂₇Se₁₇", "family": "selector and phase-change alloys", "design": {"base": "Ge", "second": "Si", "second_percent": 14, "third": "Se", "third_percent": 17, "fourth": "Te", "fourth_percent": 27}, "nominal_atomic_percent": {"Ge": 42.0, "Se": 17.0, "Si": 14.0, "Te": 27.0}, "method": "One cell of this glass, which learned potentials quenched from the melt and DFT then relaxed. One cell's values scatter about the glass's. The melts were cooled under a load, which was chosen to bring six trial glasses near their measured densities. So fast a quench leaves more disorder than a real glass has, and the composition may really crystallise or unmix. VASP then calculated the cells in r²SCAN+rVV10 at one k-point, without spin. A cell counts as relaxed if no force is over 0.15 eV/Å. A learned potential proposes how the ions follow a strain or a field, and directions in which it slides are pinned. That can leave one cell's modulus a fifth too high. The moduli are Voigt's averages, an upper bound. Neighbours are counted within 0.4 Å of the sum of their covalent radii but not across four-membered rings, and their means are over the atoms. The mean bond length averages each kind of bond's median. The formation energy is from the elements' crystals and molecules, whose runs had their own cutoff and k-meshes, with no correction. The electrons' responses are plain r²SCAN's. The spectrum is of independent electrons on a finer mesh, with the empty bands raised by HSE06's shift. Tauc's line is fitted where α is 100,000 to 400,000 per cm. The index is at 1550 nm, from that spectrum alone. The index leaves out the defects' absorption, below the Tauc gap or under 0.25 eV in r²SCAN. A nearly gapless cell's index can be a fifth from the others'.", "check_against_measurements": {"summary": "Against measurements on chalcogenide films and glasses, this method's mean error, and its root-mean-square error in a change, were: density 3% low and 4% (32 cases, and 1 with no value); Young's modulus 14% low and 20% (32 cases); index 7% high and 11% (18 cases); dielectric constant κ 4% high and 24% (8 cases, and 2 with no value); Tauc gap 22% low and 29% (27 cases). Over amorphous materials of all sorts, they were 1% high and 2% for 50 bond lengths, and 1% high and 13% for 53 coordination numbers. Between like materials the Tauc gap did no better than predicting no change. There were too few cases to judge dielectric constant κ. No formation energy or thermal conductivity was compared.", "properties": {"density": {"bar": "met", "least_change_taken_as_resolved": "10%"}, "Young's modulus": {"bar": "missed, with an error in a change of 20%, against a bar of 13% and 44% for predicting no change", "least_change_taken_as_resolved": "22%"}, "refractive index": {"bar": "missed, with an error in a change of 11%, against a bar of 3.5% and 22% for predicting no change", "least_change_taken_as_resolved": "13%"}, "mean bond length": {"bar": "missed, with an error in a change of 2.7% among films, against a bar of 2% and 22% for predicting no change", "least_change_taken_as_resolved": "4%"}, "mean coordination number": {"bar": "missed, with an error in a change of 13% (15% among films), against a bar of 10% and 69% for predicting no change", "least_change_taken_as_resolved": "17%"}}, "failed": {"Tauc gap, between like materials": "an error in a change of 29%, against a bar of 9% and 24% for predicting no change"}}, "atoms_in_the_cell": {"Ge": 42, "Se": 17, "Si": 14, "Te": 27}, "density_g_per_cm3": 4.639, "youngs_modulus_gpa": 27.566, "mean_coordination": 3.16, "mean_bond_length_angstrom": 2.523, "formation_energy_ev_per_atom": -0.014, "static_dielectric_constant": 15.954, "refractive_index": 3.701, "tauc_gap_ev": 0.857, "bulk_modulus_gpa": 19.467, "shear_modulus_gpa": 10.904, "electronic_dielectric_constant": 11.624, "hse06_gap_between_levels_at_gamma_ev": 0.786, "failures": [], "structure_from_the_learned_potential": {"cubic_cell_side_angstrom": 14.3, "positions_angstrom": {"Ge": [[3.109, 1.52, 13.633], [10.663, 11.853, 4.574], [10.646, 13.183, 8.626], [8.364, 11.027, 4.569], [14.202, 12.482, 3.942], [0.122, 14.031, 12.115], [2.074, 3.87, 13.381], [11.693, 7.257, 5.603], [4.234, 2.133, 6.549], [10.803, 13.442, 2.628], [11.751, 1.208, 3.733], [0.558, 8.413, 2.293], [10.441, 7.978, 2.185], [4.347, 8.155, 9.844], [6.714, 8.271, 2.468], [12.077, 13.768, 12.788], [4.22, 3.39, 4.303], [1.167, 8.33, 4.696], [13.134, 14.185, 5.382], [12.605, 10.552, 3.794], [1.708, 13.817, 14.061], [1.698, 12.887, 7.567], [10.795, 12.377, 11.078], [3.377, 9.683, 4.761], [9.176, 7.366, 5.479], [12.534, 9.176, 1.777], [10.924, 10.087, 12.209], [12.488, 10.554, 14.097], [0.231, 10.221, 12.833], [6.524, 2.035, 9.561], [12.32, 12.807, 0.73], [5.359, 5.204, 7.012], [11.889, 4.208, 0.765], [0.67, 1.278, 10.21], [13.305, 2.434, 13.797], [6.324, 13.776, 9.757], [7.553, 10.977, 6.999], [0.163, 13.535, 1.711], [14.094, 7.699, 8.58], [4.393, 3.041, 10.266], [5.238, 11.049, 8.129], [8.62, 7.391, 7.86]], "Se": [[8.269, 5.282, 4.698], [1.465, 7.328, 10.36], [13.305, 5.33, 2.391], [8.662, 13.527, 11.588], [7.149, 6.576, 0.842], [10.048, 3.191, 2.084], [1.678, 10.545, 1.992], [5.632, 13.687, 3.816], [6.332, 3.102, 3.175], [2.886, 5.343, 1.473], [3.101, 1.756, 2.894], [0.037, 6.48, 13.596], [10.843, 1.513, 13.238], [3.433, 12.178, 13.604], [3.391, 8.39, 13.817], [13.824, 5.272, 8.218], [1.644, 5.987, 5.176]], "Si": [[13.279, 9.078, 5.55], [5.268, 1.216, 2.416], [11.535, 6.272, 3.449], [10.252, 4.448, 3.972], [11.839, 12.59, 6.586], [9.243, 7.332, 0.227], [7.085, 12.195, 2.853], [8.71, 8.848, 3.67], [14.298, 8.053, 11.911], [3.365, 5.601, 3.729], [2.217, 10.349, 14.097], [1.78, 7.177, 0.642], [9.652, 1.279, 11.255], [11.866, 5.43, 7.114]], "Te": [[9.356, 9.794, 8.508], [13.947, 1.741, 2.375], [3.28, 0.779, 11.038], [11.521, 3.234, 5.787], [5.582, 10.451, 10.604], [6.86, 2.9, 7.113], [12.048, 8.089, 10.737], [0.67, 1.024, 6.788], [3.322, 9.412, 7.53], [8.163, 13.5, 7.618], [5.609, 0.936, 14.246], [8.605, 9.146, 12.882], [13.336, 10.712, 7.479], [8.031, 3.156, 11.352], [10.02, 5.452, 8.831], [0.253, 11.765, 10.787], [5.71, 10.489, 1.543], [0.191, 3.596, 11.412], [5.207, 7.248, 4.382], [2.264, 12.29, 4.989], [6.462, 6.56, 9.132], [4.269, 4.803, 12.13], [3.132, 4.059, 8.21], [11.24, 1.356, 9.284], [4.534, 13.546, 7.553], [10.563, 5.617, 13.279], [8.608, 13.38, 1.24]]}}, "structure_relaxed_by_dft": {"cubic_cell_side_angstrom": 14.337, "positions_angstrom": {"Ge": [[3.206, 1.48, 13.653], [10.751, 11.949, 4.563], [10.721, 13.2, 8.639], [8.48, 11.055, 4.557], [14.287, 12.525, 3.949], [0.097, 14.038, 12.106], [2.366, 3.883, 13.536], [11.735, 7.225, 5.669], [4.245, 2.195, 6.518], [10.878, 13.498, 2.583], [11.775, 1.27, 3.666], [0.545, 8.441, 2.319], [10.508, 8.012, 2.208], [4.363, 8.404, 9.979], [6.733, 8.291, 2.521], [12.066, 13.861, 12.803], [4.19, 3.406, 4.274], [1.131, 8.347, 4.735], [13.228, 14.275, 5.344], [12.66, 10.626, 3.799], [1.696, 13.849, 14.062], [1.783, 13.086, 7.546], [10.767, 12.418, 11.109], [3.363, 9.647, 4.845], [9.215, 7.39, 5.51], [12.584, 9.257, 1.78], [11.002, 10.122, 12.217], [12.579, 10.595, 14.09], [0.263, 10.222, 12.786], [6.519, 2.009, 9.446], [12.373, 12.866, 0.7], [5.26, 5.322, 7.076], [11.876, 4.15, 0.79], [0.643, 1.384, 10.313], [13.233, 2.212, 14.101], [6.383, 13.791, 9.673], [7.584, 10.984, 6.927], [0.195, 13.593, 1.708], [14.047, 7.571, 8.626], [4.393, 3.013, 10.187], [5.225, 11.112, 8.014], [8.541, 7.428, 7.856]], "Se": [[8.299, 5.304, 4.702], [1.498, 7.289, 10.34], [13.307, 5.332, 2.388], [8.56, 13.473, 11.525], [7.194, 6.624, 0.853], [9.993, 3.235, 2.089], [1.705, 10.554, 1.979], [5.961, 13.851, 3.923], [6.304, 3.184, 3.11], [2.816, 5.353, 1.587], [3.177, 1.643, 2.89], [14.264, 6.588, 13.717], [10.698, 1.507, 13.18], [3.427, 12.195, 13.602], [3.387, 8.367, 13.872], [13.64, 5.15, 8.521], [1.567, 5.996, 5.286]], "Si": [[13.267, 9.095, 5.548], [5.365, 1.203, 2.424], [11.559, 6.27, 3.478], [10.284, 4.449, 3.997], [11.962, 12.633, 6.588], [9.305, 7.333, 0.252], [7.201, 12.243, 2.871], [8.76, 8.855, 3.692], [0.05, 8.017, 11.916], [3.306, 5.663, 3.841], [2.222, 10.354, 14.112], [1.749, 7.193, 0.672], [9.512, 1.229, 11.248], [11.811, 5.358, 7.19]], "Te": [[9.372, 9.821, 8.47], [14.164, 1.791, 2.427], [3.271, 0.786, 11.035], [11.614, 3.202, 5.779], [5.721, 10.713, 10.517], [6.84, 3.063, 7.05], [12.095, 8.037, 10.8], [0.829, 1.132, 6.598], [3.243, 9.442, 7.612], [8.258, 13.507, 7.599], [5.695, 0.807, 14.299], [8.697, 9.151, 12.921], [13.303, 10.636, 7.53], [7.871, 3.085, 11.385], [9.878, 5.451, 8.83], [0.274, 11.799, 10.747], [5.724, 10.549, 1.657], [0.193, 3.507, 11.944], [5.268, 7.206, 4.482], [2.314, 12.286, 4.978], [6.381, 6.696, 9.207], [4.392, 4.784, 12.044], [3.07, 4.065, 8.179], [11.082, 1.385, 9.261], [4.566, 13.662, 7.431], [10.568, 5.563, 13.326], [8.682, 13.318, 1.163]]}}, "run_times": ["melt and quench on a learned NEP in LAMMPS, and an anneal on PET-MAD-S 1.6, 6 runs (100 atoms): 1,111 to 1,126 s each on 4 vCPUs (AMD EPYC).", "r²SCAN+rVV10 relaxation in VASP, 6 runs (100 atoms): 386 to 957 s each on 16 vCPUs (AMD EPYC, Intel Xeon).", "r²SCAN response to a field in VASP, 3 runs (100 atoms): 1,345 to 1,842 s each on 16 vCPUs (Intel Xeon).", "r²SCAN+rVV10 force constants in VASP, 3 runs (100 atoms): 483 to 786 s each on 16 vCPUs (AMD EPYC).", "r²SCAN+rVV10 elastic constants in VASP, 6 runs (100 atoms): 555 to 805 s each on 16 vCPUs (AMD EPYC, Intel Xeon).", "HSE06 levels in VASP, 4 runs (100 atoms): 135 to 186 s each on 16 vCPUs (AMD EPYC).", "r²SCAN optical spectrum in VASP, 4 runs (100 atoms): 369 to 528 s each on 16 vCPUs (AMD EPYC, Intel Xeon).", "r²SCAN response to a field in VASP, with no result: 64 s on 16 vCPUs (AMD EPYC)."]}